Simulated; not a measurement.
{"formula": "Zr2ON2", "space_group": "P1", "property": "point defect", "of": {"defect": "Zr vacancy", "site": ["Zr", "1a", 0.7876, 0.3154, 0.0439]}, "method": {"name": "r²SCAN supercell at one k-point, searched from several starting structures in PBEsol, corrected for its size, and set against HSE06's band edges", "program": "VASP 6.6.1, with our DFT code for the band edges and the permittivity, and pydefect 0.10.1 for the correction"}, "notes": ["Charges from +4 to −4 were calculated, in a supercell of 80 atoms whose images lie 10.1 Å apart. There, at one mean-value k-point, away from Γ, VASP relaxed 76 defect structures with PBEsol, and then, with r²SCAN, the best at each charge that the defect held. A relaxation stops, often at its first step in the second functional, once it is predicted to gain under 4 meV more in the first or 8 meV in the second, and that gain is counted. One that runs out of steps may have up to 50 meV left. The size correction (after Kumagai and Oba) uses a static permittivity of 26 to 30 by axis. Of three sites it is on the one that is lowest at a charge of −4, by 0.32 and 0.82 eV in PBEsol. Its other charges were started only there, and on another site its levels may differ. Of the 16 sites that Zr has, only three were calculated.", "At a charge of −2 or above, the vacancy's holes can bond the anions around it in many ways. So further starting structures brought those anions together, or moved one towards the empty site. The most promising new structures, if any, were also relaxed in r²SCAN, and count where it finds them clearly lower. A still lower one isn't ruled out.", "N₂ and O₂ are taken as no richer than at 1000 K and 1 bar, and all else is at 0 K.", "The remaining notes are on the crystal's structure and ground state.", "The gap in r²SCAN is typically 20 to 30% too narrow, by our tests."], "caution": "Some of these results are doubtful; see the notes after them.", "structure": {"cell": {"a": 8.784, "b": 8.788, "c": 8.79, "alpha": 109.63, "beta": 109.41, "gamma": 109.35}, "sites": [["Zr", "1a", 0, 0, 0], ["Zr", "1a", 0.0012, 0.4944, 0.5106], ["Zr", "1a", 0.0302, 0.2719, 0.8198], ["Zr", "1a", 0.21, 0.2385, 0.5383], ["Zr", "1a", 0.2387, 0.0142, 0.7858], ["Zr", "1a", 0.2442, 0.5279, 0.2992], ["Zr", "1a", 0.2882, 0.8159, 0.0389], ["Zr", "1a", 0.4627, 0.7696, 0.749], ["Zr", "1a", 0.4892, 0.0564, 0.5672], ["Zr", "1a", 0.5119, 0.5708, 0.0764], ["Zr", "1a", 0.529, 0.2729, 0.3287], ["Zr", "1a", 0.7157, 0.7443, 0.5426], ["Zr", "1a", 0.7391, 0.5291, 0.7797], ["Zr", "1a", 0.7413, 0.0186, 0.2923], ["Zr", "1a", 0.7876, 0.3154, 0.0439], ["Zr", "1a", 0.9616, 0.7697, 0.2564], ["O", "1a", 0.0242, 0.7512, 0.0315], ["O", "1a", 0.2342, 0.5567, 0.0456], ["O", "1a", 0.2908, 0.3005, 0.824], ["O", "1a", 0.4725, 0.4809, 0.2714], ["O", "1a", 0.5227, 0.0641, 0.8366], ["O", "1a", 0.7342, 0.2477, 0.2363], ["O", "1a", 0.7813, 0.2852, 0.7797], ["O", "1a", 0.9894, 0.0372, 0.2551], ["N", "1a", 0.0071, 0.2542, 0.0601], ["N", "1a", 0.0186, 0.5684, 0.2999], ["N", "1a", 0.2052, 0.7559, 0.7557], ["N", "1a", 0.2159, 0.9833, 0.5178], ["N", "1a", 0.2618, 0.49, 0.5256], ["N", "1a", 0.2816, 0.0721, 0.0606], ["N", "1a", 0.4769, 0.3012, 0.5524], ["N", "1a", 0.4851, 0.7976, 0.5154], ["N", "1a", 0.5129, 0.0191, 0.324], ["N", "1a", 0.5205, 0.7866, 0.0185], ["N", "1a", 0.7003, 0.5104, 0.012], ["N", "1a", 0.72, 0.7672, 0.8053], ["N", "1a", 0.7611, 0.7989, 0.3323], ["N", "1a", 0.7878, 0.5335, 0.556], ["N", "1a", 0.974, 0.2637, 0.5613], ["N", "1a", 0.9777, 0.9957, 0.742]], "relaxed_in": "r²SCAN", "starting_structure": "a calculated one from the Materials Project"}, "values": {"host_band_gap_eV": 2.65, "stable_charges": [4, 3, 2, -4], "further_charges_may_be_stable": true, "transition_levels": [{"charges": "+4/+3", "above_valence_band_eV": 1.01, "below_conduction_band_eV": 1.64}, {"charges": "+3/+2", "above_valence_band_eV": 1.03, "below_conduction_band_eV": 1.62}, {"charges": "+2/-4", "above_valence_band_eV": 1.26, "below_conduction_band_eV": 1.39}], "formation_energy_with_fermi_level_at_valence_band_top_eV": {"+4": 2.78, "+3": 3.79, "+2": 4.82, "+1": 6.13, "0": 7.59, "-1": 9.26, "-3": 11.24, "-4": 12.36}, "formation_energy_with_fermi_level_in_mid_gap_eV": 7.06, "growth_for_these_energies": {"favours_the_defect": "most", "chemical_potentials_from_elements_at_0_K_eV": {"Zr": -2.9}, "in_equilibrium_with": ["N₂ gas at 1000 K and 1 bar", "solid Zr₃O₃N₂ from the Materials Project"]}, "opposite_growth": {"chemical_potentials_from_elements_at_0_K_eV": {"Zr": -2.82}, "in_equilibrium_with": ["solid ZrN from our own calculations", "solid ZrO₂ from the Materials Project"], "adds_to_formation_energy_eV": 0.07}, "unpaired_electrons": {"+4": 0, "+3": 1, "+2": 0, "-4": 0}, "capture_of_a_carrier": {"charge_before": 2, "captures": "electron", "zero_phonon_line_eV": 1.33, "relaxation_energy_eV": 1.12, "mean_phonon_energy_meV": null, "huang_rhys_factor": null, "classical_barrier_to_nonradiative_capture_eV": null, "emission_peak_if_radiative_eV": null, "emission_width_at_300_K_eV": null}}, "ground_state": {"method": "r²SCAN", "program": "our DFT code", "energy_above_hull_meV_per_atom": 0, "magnetic_order": "none"}, "notes_on_the_results": {"notes": ["Aligned by the mean electrostatic potential, HSE06's valence-band top lies 0.48 eV below r²SCAN's, and its conduction-band bottom 0.22 eV above r²SCAN's, whose gap is 1.96 eV with the supercell's settings. Unless it is said below, a deep level stays put while those edges move, so its depth changes by that edge's shift.", "The level (+2/−4) takes more than one electron at once (negative U), and there the charge +1 lies 0.06 eV higher, 0 lies 0.26 eV higher, −1 lies 0.67 eV higher, −2 lies 1.22 eV higher and −3 lies 0.14 eV higher.", "At a charge of −4, its 3 nearest O (at first 2.11 to 2.23 Å away) move about 0.2 Å outwards, and its 3 nearest N (at first 2.14 to 2.18 Å away) move about 0.25 Å outwards. At a charge of +2, one N atom nearby moves 2.7 Å, into the empty site, and then has 2 N at 1.29 to 1.37 Å. At a charge of +3, with one unpaired electron and 85% of the atoms' spin on three N, one N atom nearby moves 2.8 Å, into the empty site, and then has 2 N at 1.23 to 1.29 Å. At a charge of +4, one N atom nearby moves 2.8 Å, into the empty site, and then has 2 N at 1.17 to 1.19 Å.", "At a charge of 0 it or the atoms near it can rearrange, but the best such structure that was found misses being stable by 0.26 eV where it comes nearest: one N atom nearby moves 1.2 Å, and then has 1 N at 1.24 Å, while one other N atom moves 0.7 Å towards the site.", "At a charge of +2 the defect can capture an electron from the conduction-band bottom, which frees 1.33 eV. The atoms then rearrange, by 8.8 amu^½ Å in mass-weighted distance, and give 1.12 eV to phonons, so the emission peaks at 0.22 eV. Of that relaxation, 0.15 eV is the correction for the cell's size, mostly for the ions' polarisation beyond it. The motion and its forces are only those within the cell. An atom moves by 1.5 Å or more, so that distance is too long if a like site lies nearer. By the forces that set off that motion, the phonons' mean energy is 35 meV, and so the Huang–Rhys factor is 32. That makes the band 0.47 eV wide at half its height in the cold, and 0.61 eV at 300 K. The two states' parabolas cross 0.01 eV up, which is the classical barrier to capture without light. Any error in HSE06's gap passes into these energies. This capture is at the level (+2/+1), 1.32 eV above the valence-band top and 1.33 eV below the conduction-band bottom. That isn't among the levels above, since the state at a charge of +1 misses being stable by 0.06 eV where it comes nearest. In that state, with one unpaired electron and 73% of the atoms' spin on two N, one N atom nearby moves 1.1 Å towards the site, and then has 1 N at 1.19 Å, while one other N atom moves 0.8 Å towards the site. One pair of parabolas doesn't describe so long a move, so the phonons' energy, the Huang–Rhys factor and the barrier can't be trusted. By these energies so much of what the capture frees goes to phonons that it would hardly give light, so its peak and width are only for information. In our tests in GaN, this method's emission peaks were 0.15 to 0.9 eV too low.", "With the Fermi level at the valence-band top, the formation energy is 11.06 eV at a charge of −2. By these runs that charge is never stable.", "The size correction reaches 2.0 eV, so the energy at a charge of −4 is less sure. The charge +3 is stable by only 0.01 eV, which is within this method's error, so it may not be stable at all. Only the nearest neighbours are listed, so longer bonds may be left out. HSE06 often makes so wide a gap too narrow, by a few tenths of an eV or, in the widest, by over 2 eV, so levels may lie further from one edge or both than is given, and one just inside the true gap may be missed. The edges' error also passes into the formation energies of charged states, and of those with a shallow or localised carrier.", "Another form of this crystal is 2 meV per atom lower, so this one may be unstable to a distortion that this supercell can't hold."], "on_the_method": {"known_error": "This sort of defect wasn't checked systematically, but donors' levels deeper than 0.1 eV were 0.4 eV from measured ones on average, and anion vacancies' 0.6 eV; formation energies were 0.5 eV off for Schottky and Frenkel pairs, nearly all in halides, and a like calculation of neutral oxygen vacancies was 0.8 eV off."}}, "run_times": {"this_property": ["Our DFT code, r²SCAN single point (40 atoms, 3×3×3 k-mesh): 23 s on 16 vCPUs (Intel Xeon).", "Our DFT code, HSE06 single point with band energies (40 atoms, 3×3×3 k-mesh, bands at 2 k-points): 7.7 min on 32 vCPUs (Intel Xeon).", "Our DFT code, r²SCAN single point with band energies (40 atoms, 48 k-points, bands at 4 k-points): 19 s on 16 vCPUs (Intel Xeon).", "Our DFT code, r²SCAN DFPT Γ-point phonons, permittivity and Born charges with their ground state (40 atoms, 3×3×3 k-mesh, further k-points of its own for the field's response): 8.4 min on 16 vCPUs (Intel Xeon).", "pydefect, finite-size charge corrections, 82 runs: 2 to 5 s each on 4 vCPUs, summing to 3.4 min.", "Its runs, timed or not, include those on the perfect crystal, and any on an element, but not those behind its hull of competing phases."]}}